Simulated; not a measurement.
{"material": "amorphous Ge₂₁Sb₆Se₇₃", "nominal_atomic_percent": {"Ge": 21.0, "Sb": 6.0, "Se": 73.0}, "how_its_cells_were_made": "A learned potential (a NEP) cooled 6 melts of about 100 atoms (starting temperature 1200 K) at 0.7 K/ps, under 0.3 GPa, and another, PET-MAD, annealed them. VASP, in r²SCAN+rVV10 without spin, then relaxed each glass's atoms and volume at 0 K. The melts were cooled under a load, which was chosen to bring six trial glasses near their measured densities. So fast a quench leaves more disorder than a real glass has, and the composition may really crystallise or unmix.", "cell": "Number 4 of 6. One cell's values scatter about the glass's.", "atoms_in_the_cell": {"Ge": 21, "Sb": 6, "Se": 73}, "structure": {"method": "A learned potential's quench, last relaxed in r²SCAN+rVV10 by our DFT code.", "cubic_cell_side_angstrom": 14.455, "positions_angstrom": {"Ge": [[14.38, 9.74, 4.84], [3.2, 13.68, 10.61], [14.33, 4.65, 8.14], [6.12, 10.16, 3.38], [9.76, 13.63, 13.49], [1.31, 7.34, 2.42], [13.88, 2.0, 2.27], [10.9, 8.96, 5.76], [3.34, 0.11, 7.01], [12.86, 6.26, 0.34], [8.71, 10.37, 12.3], [10.07, 2.42, 3.17], [0.53, 11.1, 1.47], [13.41, 13.85, 14.32], [1.0, 7.55, 9.44], [5.99, 8.01, 12.05], [0.66, 2.48, 6.1], [5.33, 4.46, 12.28], [10.7, 7.37, 12.78], [7.51, 4.71, 4.44], [9.49, 6.53, 6.98]], "Sb": [[1.36, 13.06, 4.38], [4.86, 7.71, 1.4], [8.28, 11.84, 5.09], [3.97, 9.57, 9.98], [4.19, 1.29, 13.26], [6.1, 1.53, 9.77]], "Se": [[7.4, 12.03, 2.66], [1.33, 8.98, 0.69], [10.16, 11.33, 13.89], [9.79, 7.88, 0.49], [9.34, 3.4, 5.19], [5.33, 3.77, 4.53], [0.49, 5.49, 1.14], [9.52, 2.96, 8.46], [1.99, 10.69, 5.38], [9.87, 10.08, 3.97], [9.75, 8.64, 11.04], [1.01, 0.45, 7.37], [6.92, 3.98, 9.34], [14.22, 4.21, 10.47], [11.73, 13.0, 9.81], [6.82, 9.69, 13.54], [6.64, 1.41, 6.31], [2.93, 8.01, 8.17], [9.55, 8.81, 7.7], [13.0, 14.28, 2.17], [14.31, 7.44, 4.27], [8.05, 13.8, 11.81], [0.9, 0.52, 13.62], [4.24, 13.0, 8.54], [12.19, 3.55, 2.91], [12.41, 0.67, 9.2], [11.04, 6.65, 5.18], [8.55, 3.02, 1.3], [9.93, 0.12, 3.61], [12.97, 3.28, 6.75], [1.99, 4.19, 7.09], [8.08, 5.29, 2.17], [0.39, 9.48, 10.71], [3.63, 8.14, 12.15], [6.55, 2.34, 12.49], [6.95, 6.06, 12.96], [3.07, 1.6, 10.88], [10.45, 12.31, 7.94], [11.73, 7.7, 1.85], [0.4, 2.6, 0.15], [6.41, 8.58, 9.8], [4.16, 10.1, 2.09], [13.05, 7.6, 12.86], [4.61, 2.15, 7.38], [3.36, 6.58, 3.27], [4.75, 4.78, 10.01], [11.16, 0.6, 5.71], [13.32, 11.03, 3.15], [11.78, 0.3, 12.88], [1.27, 2.2, 3.8], [6.29, 1.9, 1.65], [0.87, 13.07, 10.47], [8.7, 0.13, 0.88], [2.15, 12.75, 1.92], [11.9, 12.87, 6.16], [6.18, 10.44, 5.73], [4.51, 13.02, 12.37], [10.47, 5.07, 12.23], [13.74, 6.92, 7.94], [3.54, 4.05, 13.7], [7.01, 8.02, 2.81], [4.93, 3.68, 2.16], [11.4, 4.38, 14.3], [0.87, 11.2, 9.09], [3.83, 13.84, 4.84], [12.9, 9.94, 6.67], [1.51, 5.72, 10.94], [13.75, 11.56, 13.95], [10.82, 2.1, 10.2], [8.22, 11.86, 10.51], [10.37, 5.28, 8.79], [7.95, 0.45, 8.05], [7.26, 6.23, 6.22]]}}, "density": {"method": "The volume that VASP's r²SCAN+rVV10 gave after the learned potential's quench.", "known_error": "It was about 4% under the measured density in 32 chalcogenide glasses and films.", "g_per_cm3": 4.41}, "thermal_conductivity": {"method": "Calculated by the harmonic theory of Allen and Feldman, in r²SCAN+rVV10 without spin, by our plane-wave PAW DFT code. That relaxed the cell's atoms again at its volume, to 0.003 eV/Å, and found its force constants by perturbation theory, at 300 eV and Γ. They were interpolated to 4×4×4 wavevectors, with the long-ranged forces of the Born charges. A mode's diffusivity sums its couplings to the others by the heat flux, and we gave that sum's delta function a Gaussian's standard deviation of 0.38 meV, which is four spacings of the lower half of the modes. The modes have Bose–Einstein statistics, and the structure is frozen at every temperature. Anharmonicity, the long free paths of sound waves, any electrons' heat and a film's interfaces are left out.", "known_error": "It usually reads low, and it failed its check on changes. For about 35 chalcogenide glasses and films at room temperature, it gave a median of about 0.75 of the measured value, and 0.6 to 1.15 for eight in ten. Most bulk selenides read about 0.7, as did Ge₂Sb₂Te₅, the best-measured film, while one laboratory's films and two Te-rich glasses mostly read high. It followed the changes among bulk Ge–Ga–Se glasses, but among like tellurides it did worse than assuming none. Other temperatures are unchecked, and many such glasses soften or crystallise below 600 K.", "at_300_k_w_per_m_k": 0.133, "along_x_y_and_z_at_300_k_w_per_m_k": [0.129, 0.156, 0.114], "by_temperature_w_per_m_k": {"100 K": 0.12, "150 K": 0.127, "200 K": 0.13, "250 K": 0.132, "300 K": 0.133, "400 K": 0.134, "500 K": 0.135, "600 K": 0.135}}, "dielectric_response": {"method": "Perturbation theory in r²SCAN+rVV10 by our DFT code, on one shifted k-point, with the ions' part from the harmonic modes at Γ. One soft mode can dominate that part in a cell.", "known_error": "These weren't checked against measurements, and defect levels in a quenched cell's gap can inflate them. In 99 chalcogenide cells the electronic constant was a median 6% above that of a method in VASP, and the static one 9%. In this cell, the program warned that the k-points may be too few for this response.", "electronic_dielectric_constant": 7.35, "static_dielectric_constant": 11.4, "mean_born_charges_e": {"Ge": 2.47, "Sb": 2.54, "Se": -0.92}}, "run_times": ["r²SCAN+rVV10 relaxation, perturbation theory with a field and Allen–Feldman sums in our DFT code (100 atoms): 1,056 s on 16 vCPUs (AMD EPYC)."]}